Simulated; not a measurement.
{"formula": "Li3SbS3", "space_group": "Pna2_1", "property": "electric field gradients and quadrupole couplings", "method": {"name": "r²SCAN", "program": "dft", "known_error": "In our tests on 74 crystals, 83 quadrupole couplings of various elements lay typically 10% from the measured ones, and within 25% four times in five, though small ones can be far off."}, "notes": ["The gradients are for atoms at rest. Vzz is the tensor's principal value of largest size. A coupling is the size of eQVzz/h, for the isotope's tabulated quadrupole moment Q (Stone, IAEA, INDC(NDS)-0833, 2021). A site's number counts its element's sites in the structure's order.", "Spin–orbit coupling is left out, which can move the gradients at and beside Sb. In our tests it moved some heavy elements' by next to nothing, and Bi's in Bi₂Se₃ by over half.", "The remaining notes are on the crystal's structure and ground state.", "The gap in r²SCAN is typically 20 to 30% too narrow, by our tests."], "caution": "Some of these results are doubtful; see the notes after them.", "structure": {"cell": {"a": 8.005, "b": 6.796, "c": 10.128}, "sites": [["Li", "4a", 0.06, 0.0436, 0], ["Li", "4a", 0.0888, 0.3458, 0.4585], ["Li", "4a", 0.2431, 0.3747, 0.1588], ["Sb", "4a", 0.2368, 0.3948, 0.7751], ["S", "4a", 0.0368, 0.1384, 0.2663], ["S", "4a", 0.1607, 0.696, 0.4583], ["S", "4a", 0.178, 0.7041, 0.0818]], "relaxed_in": "r²SCAN", "starting_structure": "a calculated one from the Materials Project"}, "values": {"sites": {"Li1": {"Vzz_1e21_V_per_m2": -0.072, "asymmetry": 0.52, "isotope": "7Li", "quadrupole_coupling_size_MHz": 0.069, "highest_NQR_line_MHz": 0.036}, "Li2": {"Vzz_1e21_V_per_m2": 0.047, "asymmetry": 0.52, "isotope": "7Li", "quadrupole_coupling_size_MHz": 0.045, "highest_NQR_line_MHz": 0.024}, "Li3": {"Vzz_1e21_V_per_m2": -0.061, "asymmetry": 0.86, "isotope": "7Li", "quadrupole_coupling_size_MHz": 0.059, "highest_NQR_line_MHz": 0.033}, "Sb": {"Vzz_1e21_V_per_m2": -25.6, "asymmetry": 0.11, "Vzz_axis": "at 60° to its shortest bond (to S)", "isotope": "121Sb", "quadrupole_coupling_size_MHz": 336, "highest_NQR_line_MHz": 101}, "S1": {"Vzz_1e21_V_per_m2": 12.2, "asymmetry": 0.08, "isotope": "33S", "quadrupole_coupling_size_MHz": 20.4, "highest_NQR_line_MHz": 10.2}, "S2": {"Vzz_1e21_V_per_m2": 13.1, "asymmetry": 0.11, "isotope": "33S", "quadrupole_coupling_size_MHz": 22.0, "highest_NQR_line_MHz": 11.0}, "S3": {"Vzz_1e21_V_per_m2": 13.3, "asymmetry": 0.12, "isotope": "33S", "quadrupole_coupling_size_MHz": 22.4, "highest_NQR_line_MHz": 11.2}}}, "ground_state": {"method": "r²SCAN", "program": "dft", "energy_above_hull_meV_per_atom": 0, "magnetic_order": "none"}, "notes_on_the_results": {"notes": ["Among the atoms of Sb, Vzz lies along 4 different directions.", "By Löwdin's projections, Sb's p orbital along the axis of Vzz holds 1.04 electrons, and the two across it 0.73 each on average. These counts move charge from anions to cations, so they compare only between sites with like neighbours, and to about 0.03 electron. In our tests such counts followed large changes of a gradient, but not always those of about 10%.", "Where the asymmetry is near 1, Vzz's sign and axis say little.", "The remaining notes are on the crystal's structure and ground state.", "Learned potentials relaxed some other structures of this formula and put them higher, and DFT didn't calculate them, so one may still be lower."]}, "run_times": {"this_property": ["r²SCAN single point with electric field gradients (28 atoms, 72 k-points): 11 s on 16 vCPUs (AMD EPYC).", "r²SCAN single point (28 atoms, 72 k-points): 14 s on 16 vCPUs (AMD EPYC).", "Together these used 6.7 vCPU-minutes."]}}